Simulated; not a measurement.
{"material": "amorphous Sb₃₆Ge₂₈S₁₉Te₁₇", "family": "selector and phase-change alloys", "design": {"base": "Sb", "second": "Te", "second_percent": 17, "third": "Ge", "third_percent": 28, "fourth": "S", "fourth_percent": 19}, "nominal_atomic_percent": {"Ge": 28.0, "S": 19.0, "Sb": 36.0, "Te": 17.0}, "method": "One cell of this glass, which learned potentials quenched from the melt and DFT then relaxed. One cell's values scatter about the glass's. The melts were cooled under a load, which was chosen to bring six trial glasses near their measured densities. So fast a quench leaves more disorder than a real glass has, and the composition may really crystallise or unmix. The cells were relaxed in r²SCAN+rVV10 at one k-point, without spin, first by VASP and then more tightly by our DFT code, which moved this cell's atoms by up to 0.20 Å. The density, the neighbours, the spectrum and HSE06's levels are our DFT code's, of the cells as it left them. The moduli, the formation energy and any dielectric constant are VASP's, of the cells as VASP had left them. A cell counts as relaxed if no force is over 0.15 eV/Å. A learned potential proposes how the ions follow a strain or a field, and directions in which it slides are pinned. That can leave one cell's modulus a fifth too high. The moduli are Voigt's averages, an upper bound. Neighbours are counted within 0.4 Å of the sum of their covalent radii but not across four-membered rings, and their means are over the atoms. The mean bond length averages each kind of bond's median. The formation energy is from the elements' crystals and molecules, whose runs had their own cutoff and k-meshes, with no correction. The electrons' responses are plain r²SCAN's. The spectrum is our DFT code's, of independent electrons on a 2×2×2 mesh, with the empty bands raised by HSE06's shift. Tauc's line is fitted where α is 100,000 to 400,000 per cm. The index is at 1550 nm, from that spectrum alone. The index leaves out the defects' absorption, below the Tauc gap or under 0.25 eV in r²SCAN. A nearly gapless cell's index can be a fifth from the others'. In plain r²SCAN this cell's gap is 0.31 eV at Γ, but 0.19 eV on the spectrum's mesh, so a gap at Γ overstates its band gap.", "check_against_measurements": {"summary": "Against measurements on chalcogenide films and glasses, this method's mean error, and its root-mean-square error in a change, were: density 3% low and 4% (32 cases, and 1 with no value); Young's modulus 14% low and 20% (32 cases); index 7% high and 11% (18 cases); dielectric constant κ 4% high and 24% (8 cases, and 2 with no value); Tauc gap 22% low and 29% (27 cases). Over amorphous materials of all sorts, they were 1% high and 2% for 50 bond lengths, and 1% high and 13% for 53 coordination numbers. Between like materials the Tauc gap did no better than predicting no change. There were too few cases to judge dielectric constant κ. No formation energy or thermal conductivity was compared. The check didn't have our DFT code's relaxation, spectra and levels, so the errors with those are untested.", "properties": {"density": {"bar": "met", "least_change_taken_as_resolved": "10%"}, "Young's modulus": {"bar": "missed, with an error in a change of 20%, against a bar of 13% and 44% for predicting no change", "least_change_taken_as_resolved": "22%"}, "refractive index": {"bar": "missed, with an error in a change of 11%, against a bar of 3.5% and 22% for predicting no change", "least_change_taken_as_resolved": "13%"}, "mean bond length": {"bar": "missed, with an error in a change of 2.7% among films, against a bar of 2% and 22% for predicting no change", "least_change_taken_as_resolved": "4%"}, "mean coordination number": {"bar": "missed, with an error in a change of 13% (15% among films), against a bar of 10% and 69% for predicting no change", "least_change_taken_as_resolved": "17%"}}, "failed": {"Tauc gap, between like materials": "an error in a change of 29%, against a bar of 9% and 24% for predicting no change"}}, "atoms_in_the_cell": {"Ge": 28, "S": 19, "Sb": 36, "Te": 17}, "density_g_per_cm3": 5.294, "youngs_modulus_gpa": null, "mean_coordination": 3.02, "mean_bond_length_angstrom": 2.661, "formation_energy_ev_per_atom": 0.005, "refractive_index": 4.859, "tauc_gap_ev": 0.426, "bulk_modulus_gpa": null, "shear_modulus_gpa": null, "hse06_gap_between_levels_at_gamma_ev": 0.479, "failures": ["It gave no response to a field. As VASP had left it, its gap in r²SCAN is under 0.25 eV, which is too narrow for a finite field."], "structure_from_the_learned_potential": {"cubic_cell_side_angstrom": 14.176, "positions_angstrom": {"Ge": [[10.287, 2.243, 1.911], [14.13, 9.227, 4.121], [4.177, 0.027, 5.532], [3.917, 11.288, 13.06], [12.985, 2.22, 13.884], [4.523, 4.929, 0.531], [7.282, 6.903, 2.574], [5.316, 5.373, 2.854], [13.177, 11.49, 4.333], [9.76, 1.192, 10.445], [12.937, 4.555, 4.128], [10.336, 13.288, 5.244], [5.987, 13.605, 3.945], [9.588, 10.675, 1.61], [12.677, 7.581, 5.261], [8.776, 13.973, 13.884], [6.318, 11.53, 10.481], [2.323, 4.481, 9.302], [10.707, 14.104, 2.863], [10.962, 2.447, 12.357], [3.264, 10.803, 3.158], [11.915, 7.778, 9.21], [9.0, 3.87, 3.243], [11.357, 4.807, 11.617], [14.008, 0.106, 0.53], [7.482, 12.19, 12.729], [12.721, 12.839, 2.164], [11.442, 11.442, 12.826]], "S": [[4.587, 13.264, 7.539], [9.103, 10.58, 13.432], [8.883, 5.547, 1.721], [11.038, 11.116, 4.944], [10.896, 13.703, 13.192], [11.312, 6.335, 13.285], [13.824, 5.803, 5.958], [5.922, 6.212, 13.424], [11.95, 10.991, 1.061], [10.508, 4.004, 5.0], [9.453, 2.076, 8.327], [12.178, 3.4, 1.472], [3.164, 5.628, 11.169], [8.381, 7.616, 4.444], [5.767, 11.967, 0.065], [11.808, 6.715, 3.3], [8.933, 12.987, 1.891], [10.57, 8.977, 10.583], [13.223, 9.457, 8.383]], "Sb": [[3.161, 9.665, 9.378], [6.451, 7.312, 5.866], [1.499, 7.748, 7.936], [1.964, 13.338, 4.33], [3.2, 8.794, 12.221], [6.462, 3.155, 3.978], [0.663, 11.947, 6.43], [12.659, 13.051, 8.856], [1.72, 0.549, 8.722], [8.742, 2.465, 13.936], [2.767, 1.433, 12.735], [0.809, 3.577, 12.69], [3.402, 6.893, 3.928], [2.137, 9.529, 5.623], [1.158, 5.592, 2.666], [13.614, 7.816, 1.912], [10.122, 12.725, 10.187], [0.222, 1.622, 4.511], [1.112, 2.746, 6.988], [3.695, 8.552, 1.606], [2.041, 5.812, 14.154], [6.532, 9.258, 1.458], [3.925, 2.625, 6.06], [9.421, 7.511, 12.201], [13.617, 1.131, 10.482], [5.205, 7.432, 9.534], [5.198, 2.713, 13.437], [7.221, 0.905, 8.069], [13.453, 5.637, 10.132], [0.34, 10.638, 10.184], [8.694, 12.614, 7.657], [5.891, 10.884, 3.906], [2.391, 0.47, 1.301], [9.888, 4.826, 7.34], [6.109, 11.177, 7.642], [5.532, 4.851, 11.388]], "Te": [[2.206, 11.808, 0.808], [0.218, 8.804, 12.265], [7.057, 4.666, 6.796], [3.624, 5.908, 7.339], [7.226, 1.074, 11.06], [9.019, 5.277, 10.46], [2.631, 2.917, 3.445], [3.908, 2.261, 9.396], [10.546, 7.736, 6.88], [7.516, 8.439, 8.219], [5.954, 1.088, 1.868], [12.633, 3.457, 8.539], [0.056, 13.022, 12.394], [7.979, 0.727, 5.085], [12.158, 0.51, 6.502], [6.275, 9.123, 11.675], [4.058, 12.864, 11.024]]}}, "structure_relaxed_by_dft": {"cubic_cell_side_angstrom": 14.234, "positions_angstrom": {"Ge": [[10.296, 2.321, 1.837], [13.985, 9.282, 4.275], [4.25, 14.175, 5.509], [3.824, 11.296, 13.128], [12.98, 2.279, 13.94], [4.589, 4.961, 0.501], [7.315, 6.898, 2.584], [5.381, 5.323, 2.843], [13.077, 11.584, 4.411], [9.766, 1.206, 10.558], [12.986, 4.521, 4.096], [10.574, 13.695, 4.888], [6.13, 13.524, 3.92], [9.73, 10.732, 1.542], [12.644, 7.49, 5.329], [8.862, 13.988, 13.939], [6.192, 11.506, 10.639], [2.317, 4.449, 9.334], [10.913, 0.007, 2.537], [10.968, 2.534, 12.404], [3.226, 10.813, 3.115], [12.053, 7.824, 9.365], [9.02, 3.898, 3.236], [11.402, 4.94, 11.83], [14.18, 0.258, 0.622], [7.48, 12.236, 12.798], [12.921, 12.872, 2.13], [11.594, 11.611, 12.828]], "S": [[4.627, 13.373, 7.572], [9.162, 10.675, 13.433], [8.939, 5.577, 1.71], [10.88, 11.443, 4.967], [11.023, 13.825, 13.391], [11.286, 6.574, 13.402], [13.756, 5.706, 6.031], [6.066, 6.082, 13.385], [12.105, 11.044, 1.028], [10.566, 4.078, 4.937], [9.538, 2.045, 8.444], [12.145, 3.537, 1.406], [3.216, 5.453, 11.238], [8.415, 7.588, 4.472], [5.719, 11.984, 0.06], [11.867, 6.705, 3.299], [9.056, 13.042, 1.868], [10.626, 9.162, 10.593], [13.251, 9.558, 8.316]], "Sb": [[3.226, 9.56, 9.412], [6.484, 7.313, 5.917], [1.484, 7.771, 7.908], [1.959, 13.382, 4.32], [3.004, 8.798, 12.227], [6.51, 3.13, 3.977], [0.583, 12.065, 6.449], [12.573, 12.971, 9.093], [1.707, 0.447, 8.647], [8.745, 2.431, 13.932], [2.704, 1.491, 12.786], [0.771, 3.702, 12.863], [3.515, 6.932, 3.918], [2.044, 9.626, 5.62], [1.201, 5.728, 2.675], [13.655, 7.931, 1.995], [10.043, 12.746, 10.424], [0.103, 1.486, 4.463], [1.118, 2.633, 6.876], [3.783, 8.561, 1.573], [2.13, 5.963, 0.004], [6.592, 9.269, 1.437], [3.857, 2.563, 5.958], [9.442, 7.72, 12.202], [13.742, 1.064, 10.505], [5.197, 7.411, 9.646], [5.138, 2.689, 13.505], [7.338, 0.833, 8.149], [13.73, 5.366, 10.506], [0.271, 10.83, 10.067], [8.788, 12.555, 7.855], [5.889, 10.806, 3.897], [2.582, 0.465, 1.339], [10.007, 4.89, 7.335], [6.197, 11.27, 7.867], [5.585, 4.648, 11.404]], "Te": [[2.056, 11.776, 0.771], [0.098, 8.986, 12.174], [7.149, 4.703, 6.858], [3.631, 5.923, 7.403], [7.177, 1.138, 11.052], [9.207, 5.422, 10.448], [2.596, 2.868, 3.222], [3.879, 2.211, 9.264], [10.582, 7.787, 6.958], [7.492, 8.44, 8.302], [6.084, 1.028, 1.913], [12.578, 3.431, 8.865], [0.065, 13.147, 12.592], [8.195, 0.507, 5.19], [12.215, 0.678, 6.436], [6.236, 9.14, 11.794], [4.019, 12.95, 11.13]]}}, "structure_as_vasp_had_left_it": {"cubic_cell_side_angstrom": 14.243, "positions_angstrom": {"Ge": [[10.308, 2.332, 1.838], [13.982, 9.284, 4.265], [4.255, 14.179, 5.499], [3.831, 11.297, 13.139], [13.026, 2.304, 13.955], [4.599, 4.964, 0.504], [7.327, 6.905, 2.605], [5.386, 5.332, 2.854], [13.085, 11.592, 4.419], [9.789, 1.2, 10.561], [13.051, 4.498, 4.083], [10.573, 13.705, 4.893], [6.132, 13.537, 3.895], [9.74, 10.742, 1.541], [12.674, 7.471, 5.33], [8.855, 14.011, 13.95], [6.199, 11.511, 10.645], [2.293, 4.449, 9.357], [10.927, 0.012, 2.536], [11.01, 2.519, 12.41], [3.247, 10.827, 3.13], [12.049, 7.83, 9.356], [9.038, 3.897, 3.265], [11.39, 4.936, 11.827], [14.196, 0.265, 0.626], [7.476, 12.25, 12.809], [12.934, 12.878, 2.127], [11.568, 11.62, 12.811]], "S": [[4.642, 13.388, 7.57], [9.171, 10.689, 13.431], [8.953, 5.582, 1.736], [10.885, 11.452, 4.982], [11.018, 13.838, 13.389], [11.265, 6.541, 13.435], [13.841, 5.707, 6.001], [6.072, 6.096, 13.392], [12.112, 11.053, 1.021], [10.594, 4.06, 4.959], [9.541, 2.041, 8.441], [12.159, 3.556, 1.403], [3.22, 5.473, 11.247], [8.422, 7.602, 4.497], [5.723, 11.994, 0.069], [11.873, 6.682, 3.311], [9.063, 13.057, 1.871], [10.643, 9.127, 10.627], [13.244, 9.562, 8.35]], "Sb": [[3.202, 9.582, 9.431], [6.471, 7.328, 5.925], [1.485, 7.771, 7.911], [1.957, 13.376, 4.319], [3.02, 8.785, 12.258], [6.515, 3.137, 3.997], [0.598, 12.048, 6.462], [12.617, 13.001, 9.056], [1.722, 0.445, 8.668], [8.763, 2.454, 13.93], [2.717, 1.485, 12.812], [0.785, 3.71, 12.813], [3.505, 6.938, 3.927], [2.051, 9.612, 5.604], [1.189, 5.737, 2.657], [13.628, 7.931, 1.981], [10.082, 12.746, 10.391], [0.092, 1.474, 4.486], [1.122, 2.636, 6.893], [3.781, 8.575, 1.579], [2.126, 5.939, 14.224], [6.604, 9.272, 1.443], [3.854, 2.564, 5.939], [9.429, 7.699, 12.243], [13.755, 1.086, 10.511], [5.192, 7.41, 9.659], [5.163, 2.693, 13.514], [7.325, 0.836, 8.151], [13.644, 5.528, 10.432], [0.281, 10.816, 10.111], [8.784, 12.563, 7.832], [5.915, 10.813, 3.908], [2.593, 0.452, 1.355], [9.991, 4.822, 7.366], [6.19, 11.263, 7.86], [5.599, 4.669, 11.398]], "Te": [[2.057, 11.793, 0.771], [0.105, 8.966, 12.221], [7.1, 4.693, 6.83], [3.629, 5.932, 7.421], [7.199, 1.138, 11.061], [9.166, 5.412, 10.475], [2.569, 2.881, 3.242], [3.885, 2.22, 9.291], [10.604, 7.734, 6.974], [7.5, 8.437, 8.315], [6.082, 1.046, 1.886], [12.566, 3.512, 8.815], [0.063, 13.186, 12.574], [8.189, 0.511, 5.19], [12.201, 0.683, 6.469], [6.239, 9.145, 11.812], [4.022, 12.958, 11.141]]}}, "notes_on_the_results": {"why_null": "Values of youngs_modulus_gpa, bulk_modulus_gpa and shear_modulus_gpa that aren't known to be sound are left out."}, "run_times": ["melt and quench on a learned NEP in LAMMPS, and an anneal on PET-MAD-S 1.6, 6 runs (100 atoms): 713 to 1,530 s each on 4 vCPUs (AMD EPYC, Intel Xeon).", "r²SCAN+rVV10 relaxation in our DFT code, 6 runs (100 atoms): 74 to 127 s each on 8 vCPUs (AMD EPYC).", "r²SCAN optical spectrum and HSE06 levels in our DFT code, 6 runs (100 atoms): 117 to 163 s each on 16 vCPUs (AMD EPYC, Intel Xeon)."]}